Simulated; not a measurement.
{"formula": "NiFeSe4", "space_group": "P2_1/c", "property": "band gap", "method": {"name": "HSE06, without phonons or spin–orbit coupling", "program": "dft", "known_error": "In our tests on 44 magnetic insulators of 3d metals, HSE06 missed the measured gap, mostly an edge of absorption, by 0.7 eV on average, and was usually too wide."}, "notes": ["If this gap lies between the filled and the empty d levels of Fe, HSE06 may overstate it, since in pyrite it sets such levels over 1 eV farther apart than GW does (Zhang and Jiang, 2021, Front. Chem. 9, 747972).", "HSE06 can open a false gap in a magnetic chalcogenide, pnictide or intermetallic compound of V, Cr, Fe, Co or Ni that is really a metal, or make a real gap far too wide: in one of our tests three times the measured one.", "Coordinates of k are in the reciprocal axes of the conventional cell.", "The remaining notes are on the crystal's structure and ground state.", "r²SCAN's large moments can open a gap in a chalcogenide or pnictide of Fe, Co or Ni that is really a metal, as FeSe is, though a real gap may also be over twice as wide.", "r²SCAN can choose the wrong magnetic order, or give one to a crystal that really has none."], "values": {"band_gap_eV": 1.55, "gap_type": "indirect", "valence_top_at": "zone-boundary point k = (0.5, 0.5, 0)", "conduction_bottom_at": "Γ", "least_direct_gap_eV": 1.78, "least_direct_gap_at": "Γ"}, "structure": {"cell": {"a": 5.92, "b": 5.901, "c": 5.89, "beta": 90.31}, "sites": [["Ni", "2a", 0, 0, 0], ["Fe", "2d", 0.5, 0, 0.5], ["Se", "4e", 0.1261, 0.1128, 0.3874], ["Se", "4e", 0.391, 0.6248, 0.3744]], "relaxed_in": "r²SCAN", "starting_structure": "a calculated one from the Alexandria database"}, "ground_state": {"method": "r²SCAN", "program": "dft", "energy_above_hull_meV_per_atom": 20, "band_gap_eV": 0.49, "magnetic_order": "antiferromagnetic"}, "run_times": {"this_property": ["HSE06 single point with band energies (12 atoms, 36 k-points, bands at 12 k-points, spin-polarised): 1.8 min on 16 vCPUs (AMD EPYC)."]}}